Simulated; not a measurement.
{"formula": "BaAl4S7", "space_group": "Pmn2_1", "property": "point defect", "of": {"defect": "interstitial H"}, "method": {"name": "DD-RSH-CAM supercell at one k-point, with the atoms held where r²SCAN left them after a search in PBEsol, and corrected for its size", "program": "VASP 6.6.1, with our DFT code for the band gap and the permittivities, and pydefect 0.10.1 for the correction", "known_error": "Hydrogen's levels were 0.13 eV from measured ones on average in eight semiconductors, though in wide gaps it came out deep where a shallow state is also seen."}, "notes": ["Charges from +1 to −1 were calculated, in a supercell of 96 atoms whose images lie 12.5 Å apart. There, at one mean-value k-point, away from Γ, VASP relaxed eleven defect structures with PBEsol, and then, with r²SCAN, the best at each charge that the defect held. A relaxation stops, often at its first step in the second functional, once it is predicted to gain under 4 meV more in the first or 8 meV in the second, and that gain is counted. One that runs out of steps may have up to 50 meV left. The size correction (after Kumagai and Oba) uses a static permittivity of 11.4 to 14.5 by axis.", "VASP then ran DD-RSH-CAM on four of the defect's structures and on the perfect cell, with the atoms held. Those are the states that were stable in r²SCAN or might become so, and the hybrid hasn't tested any other charge. The valence-band top is the perfect cell's highest level, moved by r²SCAN's step from its k-point to the true top, and the gap of 4.9 eV is DD-RSH-CAM's by our DFT code. DD-RSH-CAM's share of exact exchange falls from 100% at short range to 22% at long range, which is the inverse of the crystal's electronic permittivity, and is half way between at 0.4 Å.", "Only its likeliest places were calculated, so a lower one may have been missed. Only the nearest neighbours are listed, so longer bonds may be left out.", "The remaining notes are on the crystal's structure and ground state.", "The gap in r²SCAN is typically 20 to 30% too narrow, by our tests."], "structure": {"cell": {"a": 14.908, "b": 6.253, "c": 5.924}, "sites": [["Ba", "2a", 0, 0.1566, 0], ["Al", "4b", 0.1194, 0.6711, 0.4009], ["Al", "4b", 0.2479, 0.1848, 0.4179], ["S", "2a", 0, 0.856, 0.5152], ["S", "4b", 0.1168, 0.3283, 0.5058], ["S", "4b", 0.1193, 0.6939, 0.0232], ["S", "4b", 0.2511, 0.1672, 0.0286]], "relaxed_in": "r²SCAN", "starting_structure": "a measured one from the Crystallography Open Database"}, "values": {"host_band_gap_eV": 4.92, "stable_charges": [1, -1], "transition_levels": [{"charges": "+1/-1", "above_valence_band_eV": 2.9, "below_conduction_band_eV": 2.03}]}, "ground_state": {"method": "r²SCAN", "program": "our DFT code", "energy_above_hull_meV_per_atom": 0, "magnetic_order": "none"}, "notes_on_the_results": {"notes": ["As the Fermi level rises through the gap, the defect's charge goes from +1 to −1. (+1/−1) lies 2.90 eV above the valence-band top and 2.03 eV below the conduction-band bottom. It takes more than one electron at once (negative U), and there the charge 0 lies 1.31 eV higher.", "Counting from the valence-band top, the study from r²SCAN's energies, in HSE06's gap of 4.2 eV, has (+1/−1) at 2.35 eV. That puts (+1/−1) 1.80 eV below HSE06's conduction-band bottom.", "At a charge of +1, it has 1 S at 1.35 Å. At a charge of −1, it has 2 Al at 1.68 to 1.79 Å."]}, "run_times": {"this_property": ["Our DFT code, r²SCAN DFPT permittivity and Born charges with their ground state (24 atoms, 18 k-points, further k-points of its own for the field's response): 18 s on 16 vCPUs (AMD EPYC).", "Our DFT code, RPA@r²SCAN dielectric matrix at one q-point with its ground state (24 atoms, 2 k-points, 2,304 empty bands, 100 eV screening cutoff): 2.2 min on 16 vCPUs (AMD EPYC).", "Our DFT code, DD-RSH-CAM single point (24 atoms, 12 k-points): 2.4 min on 16 vCPUs (Intel Xeon).", "Our DFT code, DD-RSH-CAM's screened stand-in single point with band energies (24 atoms, 12 k-points, bands at 3 k-points): 2.4 min on 16 vCPUs (AMD EPYC).", "Our DFT code, r²SCAN single point (24 atoms, 18 k-points): 18 s on 4 vCPUs (AMD EPYC).", "Our DFT code, HSE06 single point with band energies (24 atoms, 12 k-points, bands at 3 k-points): 92 s on 16 vCPUs (AMD EPYC).", "Our DFT code, r²SCAN single point with band energies (24 atoms, 36 k-points, bands at 4 k-points): 26 s on 4 vCPUs (AMD EPYC).", "Our DFT code, r²SCAN DFPT Γ-point phonons, permittivity and Born charges with their ground state (24 atoms, 18 k-points, further k-points of its own for the field's response): 72 s on 16 vCPUs (AMD EPYC).", "Our DFT code, r²SCAN DFPT Γ-point phonons with their ground state (24 atoms, 72 k-points): 2.1 min on 16 vCPUs (AMD EPYC).", "pydefect, finite-size charge corrections, 19 runs: 2 to 7 s each on 4 vCPUs, summing to 69 s.", "Its runs, timed or not, include those on the perfect crystal, and the semilocal search for the defect's structures."]}}